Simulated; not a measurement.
{"formula": "Y4Mg3Co2", "space_group": "P2/m", "property": "relaxed structure and formation energy", "method": {"name": "r²SCAN", "program": "dft", "known_error": "On magnetic metals in our tests, it missed measured formation enthalpies by 0.08 eV per atom and volumes by 2% on average. Its competing phases and elements may have used any of our builds. Put on one zero, their energies agreed within 0.13 meV per atom in nine of ten, but about one magnetic run in fifty ended in another state."}, "notes": ["A learned potential took the relaxation's first steps, and DFT finished it. No distortion of lower symmetry was looked for, except any that an order of spins or orbitals brings, so the crystal may be unstable against one.", "The hull is built from a list of measured and predicted phases of these elements, in the same method. Most of those were relaxed by a learned potential and then loosely by DFT, which in a few left the potential's cell as it was.", "In our tests the cohesive energies of 22 transition metals missed by 0.4 eV per atom on average, and a compound carries its elements' errors in proportion.", "The states at the Fermi level are averaged over about 0.1 eV.", "A label such as Y1 counts that element's sites, in the structure's order.", "The formation energy is relative to hcp Y (ferromagnetic in r²SCAN, unlike the real metal; the moments lower that metal by about 40 meV per Y atom), hcp Mg and ferromagnetic fcc Co (lower in r²SCAN than its usual form).", "Our list of phases has no other structure of this formula, so none was compared.", "r²SCAN puts the magnetic metals Cr, Fe and Co too low in energy beside many of their compounds, so one that has been made can seem unstable, most of all where that element is among its competing phases. In our tests, the formation energies of CoSb, Co₂P, Zr₂Co, HfCo₂, FeGe, FeSi and Cr₃Si lay about 0.1 to 0.2 eV per atom above measured ones, but those of Pt's alloys with Cr or Fe (CrPt₃, FePt, FePt₃ and Fe₃Pt) lay about as far below.", "r²SCAN can give a metal moments that are too large, or that the real one lacks, and can choose the wrong order."], "values": {"formation_energy_eV_per_atom": -0.103, "energy_above_hull_meV_per_atom": 16, "cohesive_energy_eV_per_atom": 3.56, "band_gap_eV": 0.0, "states_at_fermi_level_per_eV_per_atom": 0.71, "unenhanced_sommerfeld_coefficient_mJ_per_K2_per_mol_of_atoms": 1.68, "density_g_per_cm3": 4.15, "volume_Å3_per_atom": 24.28, "magnetic_order": "antiferromagnetic", "kind_of_order_is_decided_in_this_method": true, "net_moment_μB_per_formula_unit": 0.0, "dimensions_of_bonding": 3, "is_polar": false, "nearest_neighbours_Å": {"Co–Co": 2.29, "Y–Co": 2.74, "Mg–Co": 3.08, "Mg–Mg": 3.14}, "neighbours": {"Y1": "2 Co at 2.74 Å (83° apart), 6 Mg (2 at 3.20, 2 at 3.32 and 2 at 3.44 Å) and 5 Y at 3.55 to 3.76 Å", "Y2": "4 Co (2 at 2.87 and 2 at 2.91 Å), 6 Mg (2 at 3.39, 2 at 3.45 and 2 at 3.53 Å) and 4 Y (2 at 3.63, 1 at 3.71 and 1 at 3.76 Å)", "Mg1": "2 Co at 3.08 Å, 8 Y (4 at 3.20 and 4 at 3.39 Å) and 2 Mg at 3.63 Å", "Mg2": "3 Mg (1 at 3.14 and 2 at 3.63 Å), 1 Co at 3.22 Å and 8 Y at 3.32 to 3.53 Å", "Co": "1 Co at 2.29 Å, 6 Y (2 at 2.74, 2 at 2.87 and 2 at 2.91 Å) and 2 Mg at 3.08 and 3.22 Å"}, "lowest_mixture_of_other_formulas": [{"formula": "YMg", "space_group": "Pm-3m", "share_of_atoms": 0.667, "formation_energy_eV_per_atom": -0.112, "structure_is_from": "the Materials Project"}, {"formula": "Y3Co8", "space_group": "Im-3m", "share_of_atoms": 0.244, "formation_energy_eV_per_atom": -0.14, "structure_is_by_analogy": true}, {"formula": "YCo", "space_group": "R-3m", "share_of_atoms": 0.089, "formation_energy_eV_per_atom": -0.116, "structure_is_from": "the Materials Project"}], "energy_above_that_mixture_meV_per_atom": 16}, "structure": {"cell": {"a": 7.588, "b": 3.631, "c": 8.401, "beta": 109.24}, "sites": [["Y", "2m", 0.0929, 0, 0.7236], ["Y", "2m", 0.3934, 0, 0.1801], ["Mg", "1b", 0, 0.5, 0], ["Mg", "2n", 0.2936, 0.5, 0.5009], ["Co", "2n", 0.355, 0.5, 0.8992]], "relaxed_in": "r²SCAN", "before_relaxation": {"source": "a calculated one, made by putting other elements into a structure from the Materials Project or the Crystallography Open Database and relaxing it with the learned potential PET-OMat", "space_group": "P2/m", "cell": {"a": 7.508, "b": 3.735, "c": 8.176, "beta": 109.98}, "sites": [["Y", "2m", 0.0991, 0, 0.728], ["Y", "2m", 0.3975, 0, 0.1777], ["Mg", "1b", 0, 0.5, 0], ["Mg", "2n", 0.2902, 0.5, 0.5017], ["Co", "2n", 0.3532, 0.5, 0.8957]]}}, "notes_on_the_results": {"notes": ["The relaxed crystal is itself among the listed phases, one built by analogy with a form of Tb₄Mg₃Co₂."]}, "run_times": {"relaxation_and_ground_state": ["The learned potential PET-OMat, first guess at the structure, which DFT may not use (9 atoms): 8 s on 4 vCPUs (AMD EPYC).", "r²SCAN single point, 2 runs (9 atoms): 11 s (160 k-points, light settings) and 17 s (48 k-points, spin-polarised) on 4 vCPUs (AMD EPYC).", "r²SCAN single point, 24 runs: from 8 s (9 atoms, 160 k-points, spin-polarised, light settings) to 40 s (18 atoms, 210 k-points, spin-polarised) on 16 vCPUs (AMD EPYC), summing to 6.9 min.", "r²SCAN relaxation, 5 runs: from 12 s (9 atoms, 180 k-points, 5 steps) to 86 s (18 atoms, 210 k-points, spin-polarised, 5 steps) on 16 vCPUs (AMD EPYC), summing to 3.7 min.", "r²SCAN relaxation (18 atoms, 100 k-points, spin-polarised, 8 steps): 4.3 min on 16 vCPUs (AMD EPYC).", "r²SCAN single point with band energies (18 atoms, 210 k-points, bands at 176 k-points, spin-polarised): 79 s on 16 vCPUs (AMD EPYC).", "Together these used 4.4 vCPU-hours."]}}